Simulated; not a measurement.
{"formula": "BiMnO3", "space_group": "C2/c", "property": "the optical frequencies, with the atoms that move in each", "method": {"name": "lattice dynamics at Γ, starting from the crystal as relaxed in optB88-vdW", "program": "VASP 6.6.1", "run_in": "optB88-vdW", "as_run": ["VASP calculated the vibrations at Γ from displacements in optB88-vdW, for the relaxed crystal, in its magnetic order."], "in_general": "The harmonic frequencies at the zone centre of the primitive cell are calculated in the ground state's own method and magnetic order, for a metal or an insulator. They leave out the longitudinal shift, anharmonicity and the rest of the zone, so they can't show that a crystal is stable. Against 15 or more crystals' measurements, r²SCAN's and HSE06's highest frequency was typically 2 or 3% off, more if soft. Our DFT code gives the force constants, or VASP the forces on displaced atoms, from which our own scripts take them. The scripts impose the crystal's symmetry and the acoustic sum rule, and find the modes.", "caveats": ["The ground state's runs didn't search the filling of the open d or f shell, so a state of lower energy, perhaps with a gap, may have been missed."]}, "notes": ["VASP calculated the vibrations at Γ from displacements in optB88-vdW, for the relaxed crystal, in its magnetic order."], "values": {"lowest_optical_vibration_at_Γ_in_cm⁻¹": 45, "highest_vibration_at_Γ_without_the_longitudinal_shift_in_cm⁻¹": 516}, "structure": {"cell": {"a": 9.598, "b": 5.563, "c": 9.732, "beta": 108.86}, "sites": [["Bi", "8f", 0.1333, 0.2163, 0.628], ["Mn", "4c", 0.25, 0.25, 0], ["Mn", "4e", 0, 0.2361, 0.25], ["O", "8f", 0.0883, 0.195, 0.0854], ["O", "8f", 0.1531, 0.4642, 0.3711], ["O", "8f", 0.1474, 0.032, 0.8422]], "relaxed_in": "optB88-vdW", "starting_structure": "a calculated one from the Materials Project"}, "notes_on_the_results": {"notes": ["Optical vibrations at Γ in cm⁻¹, each with the element that has the largest share of its kinetic energy: 45 (78% Bi), 55 (73% Bi), 64 (83% Bi), 65 (88% Bi), 76 (45% Bi), 77 (56% O), 83 (82% Bi), 84 (67% Bi), 90 (93% Bi), 92 (93% Bi), 96 (95% Bi), 113 (68% O), 135 (39% Bi), 165 (53% O), 175 (55% O), 180 (81% O), 206 (46% O), 212 (59% O), 213 (52% O), 224 (98% O), 235 (63% O), 238 (63% O), 246 (82% O), 250 (77% O), 256 (49% Mn), 259 (82% O), 272 (75% O), 280 (60% Mn), 285 (67% Mn), 287 (60% Mn), 294 (56% O), 314 (63% O), 315 (53% O), 315 (55% O), 318 (75% Mn), 322 (88% O), 324 (99% O), 331 (98% O), 333 (55% Mn), 335 (52% O), 348 (93% O), 352 (87% O), 360 (88% O), 373 (92% O), 387 (89% O), 397 (81% O), 404 (98% O), 405 (100% O), 425 (86% O), 436 (96% O), 451 (100% O), 473 (92% O), 482 (99% O), 486 (95% O), 490 (97% O), 507 (92% O), 516 (89% O).", "Each element's frequency in cm⁻¹, if one of its atoms moved in every primitive cell, all in step, with the other atoms held, as a root mean square over sites and directions: Bi 104, Mn 276 and O 342. The root mean square of all the frequencies at Γ, with the three acoustic ones as zero, is 296 cm⁻¹."]}, "run_times": {"this_calculation": ["VASP, optB88-vdW forces in one displaced cell for Γ phonons, 30 runs (20 atoms, 405 k-points, spin-polarised): 56 min to 3.2 h each on 16 vCPUs, summing to 37 h."]}}